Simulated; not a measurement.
{"formula": "ScVSbO6", "space_group": "C2/c", "property": "magnetic ordering temperature, exchange couplings and magnons", "method": {"name": "r²SCAN+U (U = 1 eV on V) fit to collinear orders' energies, with a classical Monte Carlo", "program": "The DFT code and UppASD 6.0.2", "known_error": "On oxides and fluorides with a U it was mostly too low, and came within a quarter of the measured ordering temperature for 7 of 9 in our first test but only 1 of 11 in a second, where it gave 0.1 to 2 times the measured one, and it was far too high for a ferromagnetic iodide."}, "notes": ["These values belong to the calculated collinear order, which may well not be the real one, and another order would have others.", "The couplings are from the energies of collinear orders, with the relaxed crystal held. 16 runs were made, in cells of up to 36 atoms. The k-meshes have 24 to 48 points.", "The Curie–Weiss temperature is much rougher than an ordering temperature, and can have the wrong sign where couplings compete.", "A coupling's neighbours are the number of such pairs that an atom of its first site has, on average.", "With the same couplings, quantum spins S would have mean-field and Curie–Weiss temperatures (S + 1)/S times as large as these classical ones.", "With a U the couplings and magnons may still be too strong. Classical spins order too low, which can hide that in the temperature.", "The values leave out spin–orbit coupling.", "The remaining notes are on the crystal's structure and ground state.", "r²SCAN+U can choose the wrong magnetic order, or give one to a crystal that really has none.", "A U can give moments to a compound with one d electron that really has none, as it does the metal SrVO₃, and VO₂, whose ions really pair.", "With a U, an order of the d orbitals can distort a crystal far more than it really does."], "caution": "The crystal's structure or ground state is in some doubt; see the notes after the results.", "structure": {"cell": {"a": 5.007, "b": 8.902, "c": 9.111, "beta": 90.72}, "sites": [["Sc", "4a", 0, 0, 0], ["V", "4e", 0, 0.3375, 0.25], ["Sb", "4e", 0, 0.664, 0.25], ["O", "8f", 0.1491, 0.4955, 0.1336], ["O", "8f", 0.1692, 0.1719, 0.1328], ["O", "8f", 0.184, 0.1754, 0.6352]], "relaxed_in": "r²SCAN+U (U = 1 eV on V)", "starting_structure": "a calculated one from the Alexandria database"}, "values": {"curie_temperature_K": 12, "mean_field_temperature_K": 21, "curie_weiss_temperature_K": 21, "model_keeps_the_order": true, "magnon_bandwidth_meV": 21, "spin_wave_stiffness_meV_Å2": 22, "exchange_stiffness_pJ_per_m": 0.08, "mean_spins_with_what_they_induce_μB": {"V": 1.0}, "chief_couplings": [{"pair": "V–V", "distance_Å": 5.01, "neighbours": 2, "J_meV": 0.09}, {"pair": "V–V", "distance_Å": 5.11, "neighbours": 4, "J_meV": 1.25}, {"pair": "V–V", "distance_Å": 5.4, "neighbours": 2, "J_meV": 0.05}, {"pair": "V–V", "distance_Å": 5.4, "neighbours": 2, "J_meV": 0.01}, {"pair": "V–V", "distance_Å": 5.45, "neighbours": 2, "J_meV": 0.05}, {"pair": "V–V", "distance_Å": 7.32, "neighbours": 2, "J_meV": -0.04}]}, "ground_state": {"method": "r²SCAN+U", "program": "dft", "energy_above_hull_meV_per_atom": 71, "magnetic_order": "ferromagnetic", "kind_of_order_is_decided_in_this_method": false}, "notes_on_the_results": {"notes": ["They are fitted to E = −Σ J e·e over pairs of unit vectors, so a positive J favours parallel spins. There are 7 couplings, out to 9.1 Å, which take in those of longer bonds. Of the couplings, 1 is too small to tell from none, and taken as none. The fit has no separate term for 10 bonds within that reach, the shortest at 7.40 Å, so their couplings are either missing or taken in by others. The fit misses the energies by 0.00 meV per spin, where those energies span 5.2 meV per spin.", "All of one atom's couplings add up to: V +5.31 meV.", "In the model this order is stable against every small turn, so no spiral, canting or other order lies lower.", "The magnons are from linear spin-wave theory without anisotropy. Their stiffness is the geometric mean of three principal values that run from 2.9 to 97 meV Å².", "The remaining notes are on the crystal's structure and ground state.", "The crystal's relaxation began in space group P-31c with 18 atoms in the primitive cell, and didn't keep that symmetry.", "The magnetic order is undecided, since the lowest states are too close to rank with confidence.", "The gap depends on the order: in r²SCAN+U and on the same k-points, another state, with opposed spins and no net moment, has a gap that is 0.16 eV wider."]}, "run_times": {"this_property": ["r²SCAN+U single point, 2 runs (18 atoms, 48 k-points, spin-polarised): 18 to 20 s each on 4 vCPUs (AMD EPYC).", "r²SCAN+U single point, 14 runs (36 atoms, spin-polarised): from 12 s (24 k-points) to 30 s (36 k-points) on 16 vCPUs (AMD EPYC), summing to 4.6 min.", "UppASD, classical Heisenberg Monte Carlo temperature scan with the model's ground state and spin waves (2 spins and 14 couplings per cell, supercells of some thousands of spins): 32 s on 16 vCPUs (AMD EPYC).", "Together these used 85 vCPU-minutes."]}}